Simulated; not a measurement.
{"formula": "KLiN2H4S2O6", "space_group": "P2_1", "property": "relaxed structure and formation energy", "method": {"name": "r²SCAN", "program": "dft", "known_error": "On oxides and halides in our tests, it missed measured formation enthalpies by 0.07 eV per atom and volumes by 1% on average. Its competing phases and elements may have used one too. Put on one zero, their energies agreed within 0.13 meV per atom in nine of ten, but about one magnetic run in fifty ended in another state."}, "notes": ["The hull is built from a list of measured and predicted phases of these elements, in the same method. Most of those were relaxed by a learned potential and then loosely by DFT, which in a few left the potential's cell as it was.", "The formation energy leaves out zero-point energy, which matters with so much hydrogen, and in our tests those of compounds rich in N–H bonds lay 0.06 to 0.19 eV per atom below their measured enthalpies.", "A label such as N1 counts that element's sites, in the structure's order.", "Our list of phases has no other structure of this formula, so none was compared.", "The gap in r²SCAN is typically 20 to 30% too narrow, by our tests."], "values": {"formation_energy_eV_per_atom": -1.241, "energy_above_hull_meV_per_atom": 74, "cohesive_energy_eV_per_atom": 4.01, "band_gap_eV": 6.16, "gap_is_direct": false, "least_direct_gap_eV": 6.24, "density_g_per_cm3": 2.12, "volume_Å3_per_atom": 11.68, "magnetic_order": "none", "dimensions_of_bonding": 3, "is_polar": true, "nearest_neighbours_Å": {"N–H": 1.02, "S–O": 1.45, "Li–O": 1.91, "K–O": 2.66}, "neighbours": {"K": "8 O at 2.66 to 3.41 Å and 1 N at 2.90 Å [1 more O at 4.02 Å]", "Li": "4 O (2 at 1.91, 1 at 1.93 and 1 at 1.95 Å) [LiO₄ tetrahedron, angles 102 to 120°]", "N1": "2 H at 1.02 and 1.03 Å (111° apart), 1 S at 1.64 Å and 1 K at 2.90 Å", "N2": "2 H at 1.02 Å (111° apart) and 1 S at 1.66 Å", "H1 and H4": "1 N at 1.02 Å, facing 1 O at 2.03 to 2.06 Å (N–H···O 170 to 172°)", "H2": "1 N at 1.02 Å, facing 1 O at 2.31 Å (N–H···O 139°)", "H3": "1 N at 1.03 Å, facing 1 N at 2.06 Å (N–H···N 160°)", "S1 and S2": "3 O at 1.45 to 1.47 Å and 1 N at 1.64 to 1.66 Å", "O1 and O6": "1 S at 1.46 to 1.47 Å, 1 Li at 1.91 Å and 1 K at 2.96 to 2.97 Å", "O2": "1 S at 1.47 Å and 1 Li at 1.93 Å", "O3 and O5": "1 S at 1.45 to 1.46 Å and 2 K at 2.66 to 3.12 Å", "O4": "1 S at 1.46 Å, 1 Li at 1.95 Å and 2 K at 2.80 and 3.41 Å"}, "shortest_distances_of_other_pairs_Å": {"K–S": 3.44, "K–Li": 3.8}, "lowest_mixture_of_other_formulas": [{"formula": "(NH4)2SO4", "space_group": "Pna2_1", "share_of_atoms": 0.469, "formation_energy_eV_per_atom": -0.886, "structure_is_from": "the Materials Project"}, {"formula": "KLiSO4", "space_group": "P31c", "share_of_atoms": 0.438, "formation_energy_eV_per_atom": -2.053, "structure_is_from": "the Materials Project"}, {"formula": "N2", "space_group": "Pa-3", "share_of_atoms": 0.062, "formation_energy_eV_per_atom": -0.016, "structure_is_from": "the Materials Project"}, {"formula": "S", "share_of_atoms": 0.031}], "energy_above_that_mixture_meV_per_atom": 74}, "measured": ["Measured at an unlisted temperature: a = 5.196 Å, b = 8.475 Å, c = 8.868 Å and β = 105.05° (Zeitschrift für Kristallographie 216, 513, 2001; COD 8103767). The relaxed volume is 0.9% smaller. In the measured cell, the relaxed fractional coordinates put every atom but H within 0.09 Å of its measured place, and every H within 0.28 Å. A measured place of H is often rough, above all where it was found with X-rays, which hardly see H and put it too near the atom that it is bonded to.", "Measured: volume 11.78 Å³/atom (diffraction)."], "structure": {"cell": {"a": 5.18, "b": 8.461, "c": 8.836, "beta": 105.15}, "sites": [["K", "2a", 0.2039, 0, 0.0379], ["Li", "2a", 0.0979, 0.6892, 0.6581], ["N", "2a", 0.4128, 0.3092, 0.7375], ["N", "2a", 0.4462, 0.4518, 0.4266], ["H", "2a", 0.3268, 0.5476, 0.4291], ["H", "2a", 0.3569, 0.9827, 0.5408], ["H", "2a", 0.46, 0.3397, 0.6356], ["H", "2a", 0.4897, 0.2011, 0.7771], ["S", "2a", 0.0857, 0.308, 0.7055], ["S", "2a", 0.3608, 0.3701, 0.25], ["O", "2a", 0.0022, 0.4734, 0.6789], ["O", "2a", 0.0339, 0.7116, 0.4337], ["O", "2a", 0.0334, 0.243, 0.8465], ["O", "2a", 0.0777, 0.3307, 0.2264], ["O", "2a", 0.4033, 0.4822, 0.1333], ["O", "2a", 0.4727, 0.7288, 0.738]], "relaxed_in": "r²SCAN", "before_relaxation": {"source": "a measured one from the Crystallography Open Database", "space_group": "P2_1", "cell": {"a": 5.196, "b": 8.475, "c": 8.868, "beta": 105.05}, "sites": [["K", "2a", 0.202, 0, 0.0351], ["Li", "2a", 0.0925, 0.6976, 0.6573], ["N", "2a", 0.4172, 0.3103, 0.7405], ["N", "2a", 0.4446, 0.4518, 0.422], ["H", "2a", 0.32, 0.549, 0.422], ["H", "2a", 0.404, 0.97, 0.558], ["H", "2a", 0.45, 0.333, 0.656], ["H", "2a", 0.474, 0.225, 0.776], ["S", "2a", 0.0923, 0.3066, 0.7047], ["S", "2a", 0.364, 0.3676, 0.2487], ["O", "2a", 0.0065, 0.4699, 0.6777], ["O", "2a", 0.0188, 0.7098, 0.4326], ["O", "2a", 0.035, 0.2413, 0.8429], ["O", "2a", 0.0852, 0.3243, 0.2248], ["O", "2a", 0.4009, 0.4782, 0.1314], ["O", "2a", 0.4661, 0.7294, 0.7374]]}}, "notes_on_the_results": {"notes": ["DFT reaches this structure both by itself and after a learned potential has taken the relaxation's first steps. No distortion of lower symmetry was looked for, except any that an order of spins or orbitals brings, so the crystal may be unstable against one.", "Through its 4 O, Li shares corners with 4 S. Through its 1 N and 3 O, each S shares corners with 2 Li. That count leaves out K.", "The formation energy is relative to bcc K, bcc Li, N₂ molecules, H₂ molecules, orthorhombic S₈ and O₂ molecules.", "The relaxed crystal is itself among the listed phases, one from the Materials Project, and the Materials Project or the COD lists a sample in its space group.", "No moments survive from a start with parallel spins.", "The band gap is indirect, from the zone-boundary point k = (0.5, 0, 0) to Γ. The least direct gap lies at Γ. Here k is in the reciprocal axes of the conventional cell."]}, "run_times": {"relaxation_and_ground_state": ["The learned potential PET-MAD, first guess at the structure, which DFT may not use (32 atoms): 20 s on 4 vCPUs (AMD EPYC).", "r²SCAN single point, 3 runs (32 atoms): from 11 s (24 k-points, spin-polarised) to 23 s (120 k-points) on 16 vCPUs (AMD EPYC), summing to 48 s.", "r²SCAN relaxation, 2 runs (32 atoms): 17 s (20 k-points, 8 steps) and 25 s (24 k-points, 6 steps) on 16 vCPUs (AMD EPYC).", "r²SCAN single point with band energies, 2 runs (32 atoms, 24 k-points): 9 s (bands at 10 k-points) and 24 s (bands at 69 k-points) on 16 vCPUs (AMD EPYC).", "Together these used 34 vCPU-minutes."]}}